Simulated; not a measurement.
{"formula": "YCu3Ni4O12", "space_group": "Im-3", "property": "orbital make-up of the electronic states", "method": {"name": "r²SCAN+U (U = 3 eV on Cu and 2.4 eV on Ni), with Löwdin's projections of the states", "program": "our DFT code", "known_error": "In our tests on eleven compounds of Cr to Ni, VASP's U, which acts on other orbitals than our DFT code's, gave the d states 1 to 9 points more of the valence edge, in one made the lowest empty state another band's, and moved the d states' centre up by up to 0.4 eV and the anion's p down by up to 0.6 in the five where those were compared, while another choice of orbitals often changes a share by 10 to 60% of itself."}, "notes": ["Our DFT code projects the states on free atoms' orbitals, made orthogonal by Löwdin's method, and our own script averages over energy, so counts and shares are approximate.", "A shell's centre is the mean energy of the middle 80% of its filled states, over all its element's atoms, and its marks are the means around their 10% and 90% points. Its count includes its share of the bonds, so a formally empty shell has one too.", "What a shell has below the lowest energy that is counted, as in the 2s bands of N, O and F, is left out, so its count can be short.", "Energies are from the Fermi level, and states are counted down to −12 eV. A shell may have gaps between its marks, so its centre is a mean and needn't be a level. Weight in a distant band can pull a mark far out, and the centre too.", "The U lowers the filled states of the shell that it acts on and raises the empty ones, so these figures depend on its size.", "Densities of states are of both spins, and are converged to about 5%, except beside narrow peaks and in dips. Those at the Fermi level are averaged over about 0.1 eV, so beside a steep edge they take in its tail.", "The rest of the states lies in shells that aren't named, such as most elements' outer s, or in no orbital, as between the atoms. Most metals' empty p shells aren't projected on, so their neighbours' counts and shares take in part of that weight.", "The d shell of Y is wide enough to take in part of the neighbours' states, so its weight in the filled states and at the Fermi level can be too high.", "The remaining notes are on the crystal's structure and ground state.", "r²SCAN+U can choose the wrong magnetic order, or give one to a crystal that really has none."], "caution": "The crystal's structure or ground state is in some doubt; see the notes after the results.", "structure": {"cell": {"a": 7.186}, "sites": [["Y", "2a", 0, 0, 0], ["Cu", "6b", 0, 0.5, 0.5], ["Ni", "8c", 0.25, 0.25, 0.25], ["O", "24g", 0, 0.171, 0.3058]], "relaxed_in": "r²SCAN+U (U = 3 eV on Cu and 2.4 eV on Ni)", "starting_structure": "a calculated one from the Materials Project"}, "values": {"filled_shells": {"Y 4d": {"electrons_per_atom": 1.1, "centre_eV": -3.58, "lower_mark_eV": -6.6, "upper_mark_eV": -1.0}, "Cu 3d": {"electrons_per_atom": 9.1, "centre_eV": -4.25, "lower_mark_eV": -6.3, "upper_mark_eV": -2.4}, "Ni 3d": {"electrons_per_atom": 8.0, "centre_eV": -3.8, "lower_mark_eV": -6.3, "upper_mark_eV": -1.5}, "O 2p": {"electrons_per_atom": 5.0, "centre_eV": -3.56, "lower_mark_eV": -6.5, "upper_mark_eV": -0.9}}, "states_at_the_fermi_level_per_eV_per_atom": 0.17, "mean_states_per_eV_per_atom_in_ranges_from_the_fermi_level": {"−1.5 to 0 eV": 0.6, "−0.3 to 0 eV": 0.17, "0 to 0.3 eV": 0.17, "0 to 1.5 eV": 0.32}, "shares_at_the_fermi_level_percent": {"O 2p": 62, "Ni 3d": 26, "Cu 3d": 6, "the rest": 5}, "states_at_the_fermi_level_per_eV_per_atom_of_its_element": {"Y 4d": 0.016, "Cu 3d": 0.073, "Ni 3d": 0.22, "O 2p": 0.18}}, "ground_state": {"method": "r²SCAN+U", "program": "our DFT code", "energy_above_hull_meV_per_atom": 38, "magnetic_order": "ferromagnetic"}, "notes_on_the_results": {"notes": ["Within 1.5 eV of the Fermi level the density of states, per eV and atom and averaged over about 0.1 eV, is highest (1.09) at −1.00 eV. Within 1.5 eV of the Fermi level it is lowest (0.13) at +0.50 eV.", "The remaining notes are on the crystal's structure and ground state.", "The Ni ions lie on a symmetry axis and, by a rough count from the net moment, may have their d level partly filled, and no run started from a Jahn–Teller distortion that alternates from ion to ion. So r²SCAN+U could have missed a gap that needs such a distortion, or an order of the orbitals or charges.", "The electrons with a U may settle in several states, and this is the lowest that a search found in this cell.", "The crystal comes out as a metal with its U, which suits insulators: a U favours moments, and an order of charges or orbitals that would open a gap can be missed."]}, "run_times": {"this_property": ["Our DFT code, r²SCAN+U single point with density of states (20 atoms, 7×7×7 k-mesh, 13×13×13 k-mesh for the density of states, spin-polarised): 40 s on 16 vCPUs (AMD EPYC)."]}}